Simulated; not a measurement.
{"formula": "Pu2Ni4GaSi3", "space_group": "P-4m2", "property": "magnetic ground state among collinear orders", "method": {"name": "r²SCAN", "program": "dft", "known_error": "On compounds of Ce, Yb and the actinides in our tests, it told rightly whether a magnet has a net moment or is an antiferromagnet in 29 of 41, and gave moments to 30 of 43 that have no magnetic order."}, "notes": ["The moments are spins alone, and a site's is that within a sphere whose radius is about 0.4 of its atom's shortest bond.", "A label such as Ni1 counts that element's sites, in the structure's order.", "The values with spin–orbit coupling rest on a further run, with no atom moved and the spins started along c. All the others leave it out. A small change in an actinide's spin doesn't show that the coupling matters little.", "A partly filled 5f shell has several states in r²SCAN, and a calculation can end in one that is up to 0.1 eV per atom above the lowest, with another gap and another ranking of the magnetic orders. In our tests, r²SCAN's volumes for metals with moments on plutonium ran from 6% too small to 10% too large.", "The moments on plutonium are the spins alone, without the orbital moment, which opposes the spin and is usually as large or larger. The real moments on plutonium, and their order, may be quite different, and in many such metals they vanish. With five 5f electrons plutonium's real moment is about 1 μB at most, and with six it is zero, so a larger spin here doesn't mean a larger real moment.", "The fillings of the 5f orbitals in these states weren't compared, so some of the difference between them may not be a coupling of the spins.", "DFT can miss strong correlation in the 5f bands of plutonium, so the real states at the Fermi level may be quite different.", "r²SCAN can give a metal moments that are too large, or that the real one lacks, and can choose the wrong order."], "caution": "Some of these results are doubtful; see the notes after them.", "values": {"magnetic_order": "antiferromagnetic", "kind_of_order_is_decided_in_this_method": true, "net_moment_μB_per_formula_unit": 0.0, "site_moments_μB": {"Pu": [4.68, -4.68], "Ni1": [0.07, -0.07], "Ni2": [0.06, -0.06]}, "with_spin_orbit": {"sizes_of_spin_moments_μB": {"Pu": 4.42}}, "without_it_on_the_same_k_points": {"sizes_of_spin_moments_μB": {"Pu": 4.68}}, "list_of_orders_from_another_structure_or_filling": [{"order": "the ground state's order (spins opposed in half of the Pu–Pu pairs at 3.99 Å, half at 5.48 Å and 3/4 at 5.64 Å)", "energy_meV_per_magnetic_atom": -65}, {"order": "spins opposed in all of the Pu–Pu pairs at 3.99 Å, half at 5.48 Å and 1/4 at 5.64 Å", "energy_meV_per_magnetic_atom": -51}, {"order": "spins opposed in none of the Pu–Pu pairs at 3.99 Å, all at 5.48 Å and half at 5.64 Å", "energy_meV_per_magnetic_atom": -21}, {"order": "parallel spins", "energy_meV_per_magnetic_atom": 0}]}, "structure": {"cell": {"a": 3.998, "c": 9.498}, "sites": [["Pu", "2g", 0, 0.5, 0.2461], ["Ni", "1a", 0, 0, 0], ["Ni", "1b", 0.5, 0.5, 0], ["Ni", "2g", 0, 0.5, 0.6324], ["Ga", "1c", 0.5, 0.5, 0.5], ["Si", "1d", 0, 0, 0.5], ["Si", "2g", 0, 0.5, 0.873]], "relaxed_in": "r²SCAN", "starting_structure": "a calculated one from the Alexandria database"}, "ground_state": {"method": "r²SCAN", "program": "dft", "energy_above_hull_meV_per_atom": 0}, "notes_on_the_results": {"notes": ["By their coarse meshes of k-points, the list's energies can be several meV off.", "The runs in the list of orders had another structure, spin state or filling of the orbitals than the ground state, so their energies don't measure the coupling of its spins.", "Spins are opposed in half of the Pu–Pu pairs at 4.00 Å and in half at 5.46 Å. The spins form (100) layers 2.0 Å apart, two up and two down.", "This is the lowest state found from eight collinear starts. The list's distances and energies, per Pu, are from rougher runs with fewer k-points, on the structure to which parallel spins first relaxed. With the two compared states relaxed and with the full k-points, this state lies 42 meV per Pu below parallel spins. The list leaves out further states, from −49 up.", "Parallel spins gain 28 meV per Pu by a distortion that changes the crystal's symmetry, to which an opposed order led, and the comparison allows for that. Much of that gain may come from another filling of the f orbitals, and not from the atoms' moves.", "In its magnetic order, a distortion strains the crystal by up to 0.3% and shifts atoms by up to 0.04 Å, which is averaged out in the structure that is given."]}}